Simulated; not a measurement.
{"formula": "Cs2Ag2TiSe4", "space_group": "C222", "property": "relaxed structure and formation energy", "method": {"name": "r²SCAN+rVV10", "program": "dft"}, "notes": ["A learned potential took the relaxation's first steps, and DFT finished it. No distortion of lower symmetry was looked for, except any that an order of spins or orbitals brings, so the crystal may be unstable against one.", "The hull is built from a list of measured and predicted phases of these elements, in the same method. Most of those were relaxed by a learned potential and then loosely by DFT, which in a few left the potential's cell as it was.", "In our tests the cohesive energies of 22 transition metals missed by 0.4 eV per atom on average, and a compound carries its elements' errors in proportion.", "A label such as Ag1 counts that element's sites, in the structure's order.", "The formation energy is relative to bcc Cs, fcc Ag, ω-Ti (lower in r²SCAN+rVV10 than its usual form) and trigonal Se.", "Our list of phases has no other structure of this formula, so none was compared.", "r²SCAN+rVV10 puts Cu's and Ag's filled d levels too high, so such a compound's gap is typically 0.6 to 1.1 eV too narrow, and can close."], "values": {"formation_energy_eV_per_atom": -1.109, "energy_above_hull_meV_per_atom": 0, "cohesive_energy_eV_per_atom": 3.73, "band_gap_eV": 1.57, "gap_is_direct": false, "least_direct_gap_eV": 1.97, "density_g_per_cm3": 5.19, "volume_Å3_per_atom": 30.07, "magnetic_order": "none", "dimensions_of_bonding": 3, "is_polar": false, "nearest_neighbours_Å": {"Ti–Se": 2.42, "Ag–Se": 2.64, "Cs–Se": 3.6}, "neighbours": {"Cs": "8 Se at 3.60 to 3.89 Å [CsSe₈ cube]", "Ag1": "4 Se at 2.64 Å and 2 Ti at 3.10 Å [AgSe₄ tetrahedron, angles 98 to 118°]", "Ag2": "4 Se at 2.65 Å and 2 Ti at 3.09 Å [AgSe₄ tetrahedron, angles 99 to 117°]", "Ti": "4 Se at 2.42 Å and 4 Ag (2 at 3.09 and 2 at 3.10 Å) [TiSe₄ tetrahedron]", "Se": "1 Ti at 2.42 Å, 2 Ag at 2.64 and 2.65 Å and 4 Cs at 3.60 to 3.89 Å"}, "lowest_mixture_of_other_formulas": [{"formula": "Cs2TiSe3", "space_group": "Cmcm", "share_of_atoms": 0.444, "formation_energy_eV_per_atom": -1.516, "structure_is_by_analogy": true}, {"formula": "CsAg3TiSe4", "space_group": "P2_1/m", "share_of_atoms": 0.333, "formation_energy_eV_per_atom": -0.81, "structure_is_from": "OQMD"}, {"formula": "CsAg3Se2", "space_group": "C2/m", "share_of_atoms": 0.222, "formation_energy_eV_per_atom": -0.534, "structure_is_from": "the Materials Project"}], "energy_above_that_mixture_meV_per_atom": -46}, "structure": {"cell": {"a": 6.208, "b": 14.115, "c": 6.177}, "sites": [["Cs", "4k", 0.25, 0.25, 0.2724], ["Ag", "2a", 0, 0, 0], ["Ag", "2c", 0.5, 0, 0.5], ["Ti", "2b", 0, 0.5, 0], ["Se", "8l", 0.2221, 0.3968, 0.7797]], "relaxed_in": "r²SCAN+rVV10", "before_relaxation": {"source": "a calculated one, made by putting other elements into a structure from the Materials Project or the Crystallography Open Database and relaxing it with the learned potential PET-OMat", "space_group": "C222", "cell": {"a": 6.292, "b": 14.608, "c": 6.275}, "sites": [["Cs", "4k", 0.25, 0.25, 0.2642], ["Ag", "2a", 0, 0, 0], ["Ag", "2c", 0.5, 0, 0.5], ["Ti", "2b", 0, 0.5, 0], ["Se", "8l", 0.2193, 0.399, 0.7816]]}}, "notes_on_the_results": {"notes": ["Through its 4 Se, each Ag shares edges with 2 Ti, and corners with 4 Ag (Ag–Se–Ag 112°). Through its 4 Se, Ti shares edges with 4 Ag. That count leaves out Cs.", "The relaxed crystal is itself among the listed phases, one from OQMD.", "No moments survive from a start with parallel spins.", "The band gap is indirect, from a point near k = (0.48, 0.15, 0.5) to the zone-boundary point k = (0, 1, 0). The least direct gap lies at the zone-boundary point k = (0, 0, 0.5). Here k is in the reciprocal axes of the conventional cell."], "on_the_method": {"known_error": "On compounds with a large volume per atom in our tests, it missed measured formation enthalpies by 0.06 eV per atom and volumes by 1.7% on average. Its competing phases and elements may have used any of our builds. Put on one zero, their energies agreed within 0.13 meV per atom in nine of ten, but about one magnetic run in fifty ended in another state."}}, "run_times": {"relaxation_and_ground_state": ["The learned potential PET-MAD, first guess at the structure, which DFT may not use (9 atoms): 15 s on 4 vCPUs (AMD EPYC).", "r²SCAN+rVV10 single point, 2 runs (9 atoms): 26 s (144 k-points) and 29 s (36 k-points, spin-polarised) on 4 vCPUs (Intel Xeon).", "r²SCAN+rVV10 relaxation (9 atoms, 36 k-points, 5 steps): 26 s on 4 vCPUs (Intel Xeon).", "r²SCAN+rVV10 single point with band energies (9 atoms, 36 k-points, bands at 63 k-points): 6 s on 16 vCPUs (AMD EPYC).", "r²SCAN+rVV10 single point with band energies, 2 runs (9 atoms, 36 k-points): 15 s (bands at 7 k-points) and 21 s (bands at 26 k-points) on 4 vCPUs (Intel Xeon).", "Together these used 10 vCPU-minutes."]}}